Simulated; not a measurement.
{"formula": "Zn4Si2O7(OH)2·H2O", "space_group": "Imm2", "property": "second-order optical susceptibility", "method": {"name": "r²SCAN perturbation theory to third order, for the electrons at low frequency with the ions held", "program": "The DFT code for the response for the crystal's structure, with our own scripts for the figures over directions", "known_error": "In our tests on 17 crystals with gaps over 1.5 eV in r²SCAN, a main entry was typically 15% from the one measured with infrared light and at worst 3 times it, in NaNO₂, and small entries were far rougher."}, "notes": ["The response has local fields but no excitons, and keeps r²SCAN's own gap, which is about 3.9 eV on its k-mesh, though a mesh can miss the band edges.", "d is half of χ⁽²⁾, in Voigt's notation with x, y and z along a, b and c. Symmetry, and Kleinman's at low frequency, gives the entries that aren't listed, and all change sign in the inverted crystal.", "A powder's d is Kurtz and Perry's root mean square over orientations, which ignores phase matching. The largest d is a size, without its sign.", "Miller's ratio is the powder's d over the cube of the mean linear susceptibility.", "The groups that contain hydrogen are held in one orientation here. In a real crystal such groups often turn or are disordered, which can average their share of the effect away.", "r²SCAN can make the gap of an oxide of Zn far too narrow and the electrons' response too large, as in our tests it made ZnO's d₃₃ three times what Zu et al. (arXiv:2304.14532) measured.", "The remaining notes are on the crystal's structure and ground state.", "The gap in r²SCAN is typically 20 to 30% too narrow, by our tests."], "values": {"powder_d_pm_per_V": 0.29, "largest_d_with_pump_and_harmonic_polarised_alike_pm_per_V": 0.66, "light_polarised_for_that_d": "along c", "d_pm_per_V": {"d33": 0.66, "d32": -0.22, "d31": 0.06}, "refractive_indices_for_light_polarised": {"along a": 1.63, "along b": 1.626, "along c": 1.652}, "miller_ratio_pm_per_V": 0.063}, "measured": ["Measured: refractive index 1.62 (hemimorphite, at 589 nm, mean index).", "Measured: refractive index 1.62 (hemimorphite, at 589 nm).", "Measured: refractive index 1.62 (hemimorphite, at 589 nm, single value).", "Measured: refractive index 1.619 (hemimorphite, at 589 nm)."], "structure": {"cell": {"a": 8.423, "b": 10.719, "c": 5.089}, "sites": [["Zn", "8e", 0.2029, 0.1623, 0], ["H", "4c", 0.3778, 0, 0.1736], ["H", "4c", 0.411, 0, 0.6481], ["Si", "4d", 0, 0.1465, 0.507], ["O", "2a", 0, 0, 0.5937], ["O", "2b", 0, 0.5, 0.0269], ["O", "4c", 0.3042, 0, 0.0276], ["O", "4d", 0, 0.165, 0.191], ["O", "8e", 0.1599, 0.2061, 0.6343]], "relaxed_in": "r²SCAN", "starting_structure": "a measured one from the Crystallography Open Database"}, "ground_state": {"method": "r²SCAN", "program": "dft", "energy_above_hull_meV_per_atom": 14, "magnetic_order": "none"}, "notes_on_the_results": {"notes": ["The structure was relaxed with older ones."]}, "run_times": {"this_property": ["r²SCAN DFPT Raman tensors and χ⁽²⁾ with their ground state (20 atoms, 3×3×3 k-mesh, further k-points of its own for the field's response): 88 s on 16 vCPUs (Intel Xeon)."]}}